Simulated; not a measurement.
{"formula": "C13H7F4N", "space_group": "P2_1", "property": "effective masses", "method": {"name": "r²SCAN+rVV10 without spin–orbit coupling or phonons, as the bare bands' conductivity masses, averaged over each edge's carriers at 300 K", "program": "The DFT code and BoltzTraP2 26.3.1"}, "notes": ["A carrier's mass is the harmonic mean over directions.", "The distance to the next band is the least at one k-point, among the states within 0.1 eV of the edge.", "Values are capped at 50 mₑ. A heavier mass is only rough, and the interpolation's noise can make it far too light.", "Coordinates of k are in the reciprocal axes of the conventional cell.", "The remaining notes are on the crystal's structure and ground state.", "In a crystal of molecules, the gap in r²SCAN+rVV10 was typically 35 to 45% narrower than by G₀W₀ in our tests."], "structure": {"cell": {"a": 10.88, "b": 3.61, "c": 12.903, "beta": 98.45}, "sites": [["C", "2a", 0.122, 0.0098, 0.131], ["C", "2a", 0.1317, 0.504, 0.646], ["C", "2a", 0.1412, 0.9396, 0.0292], ["C", "2a", 0.1551, 0.4248, 0.546], ["C", "2a", 0.2154, 0.9374, 0.2147], ["C", "2a", 0.2216, 0.6499, 0.724], ["C", "2a", 0.2531, 0.7854, 0.0076], ["C", "2a", 0.2732, 0.5, 0.5237], ["C", "2a", 0.274, 0.6865, 0.9024], ["C", "2a", 0.3268, 0.7946, 0.1939], ["C", "2a", 0.3384, 0.7262, 0.6957], ["C", "2a", 0.3454, 0.717, 0.0923], ["C", "2a", 0.3654, 0.6535, 0.596], ["H", "2a", 0.0341, 0.1204, 0.1472], ["H", "2a", 0.0702, 0.0019, 0.9637], ["H", "2a", 0.0849, 0.3027, 0.488], ["H", "2a", 0.2031, 0.9909, 0.295], ["H", "2a", 0.3646, 0.5658, 0.8951], ["H", "2a", 0.4081, 0.8562, 0.7525], ["H", "2a", 0.456, 0.715, 0.575], ["N", "2a", 0.1901, 0.7299, 0.8225], ["F", "2a", 0.0179, 0.427, 0.6694], ["F", "2a", 0.2985, 0.4178, 0.4271], ["F", "2a", 0.4194, 0.7215, 0.2719], ["F", "2a", 0.4551, 0.568, 0.0777]], "relaxed_in": "r²SCAN+rVV10", "starting_structure": "a measured one from the Crystallography Open Database"}, "values": {"electron_mass_mₑ": 5.6, "electron_masses_by_direction_mₑ": {"along b": 2.0, "at 2° from c": 30, "at 2° from the normal to the bc plane": "over 50"}, "electron_density_of_states_mass_mₑ": 8.3, "effective_density_of_conduction_states_at_300_K_per_cm3": 6e+20, "conduction_bottom_at": "zone-boundary point k = (0, 0.5, 0.5)", "distance_to_the_next_conduction_band_eV": 0.0, "hole_mass_mₑ": 4.9, "hole_masses_by_direction_mₑ": {"along b": 1.7, "at 3° from c": 24, "at 3° from the normal to the bc plane": "over 50"}, "hole_density_of_states_mass_mₑ": 7.3, "effective_density_of_valence_states_at_300_K_per_cm3": 5e+20, "valence_top_at": "zone-boundary point k = (0, 0, 0.5)", "distance_to_the_next_valence_band_eV": 0.0}, "ground_state": {"method": "r²SCAN+rVV10", "program": "dft", "energy_above_hull_meV_per_atom": 361, "magnetic_order": "none"}, "notes_on_the_results": {"notes": ["Electrons, whose edge lies at the zone-boundary point k = (0, 0.5, 0.5): 2.01 mₑ along b, 30.5 at 2° from c and 220 at 2° from the normal to the bc plane, with a harmonic mean of 5.60. Their density-of-states mass, with all bands and valleys, is 8.28 mₑ. Two bands meet at the edge, to within 5 meV.", "Holes, whose edge lies at the zone-boundary point k = (0, 0, 0.5): 1.74 mₑ along b, 23.6 at 3° from c and 620 at 3° from the normal to the bc plane, with a harmonic mean of 4.85. Their density-of-states mass, with all bands and valleys, is 7.32 mₑ. At the edge's own wavevector, the next band lies 0.01 eV lower. Among the states within 0.1 eV of the edge, that vertical distance falls to zero."], "on_the_method": {"known_error": "We have no test on crystals of molecules or on bands as narrow as its electrons' and holes', whose masses depend strongly on the functional, and whose real carriers often hop as small polarons."}}, "run_times": {"this_property": ["r²SCAN+rVV10 single point with band energies, 4 runs (50 atoms, 20 k-points): from 17 s (bands at 39 k-points) to 60 s (bands at 320 k-points) on 16 vCPUs (AMD EPYC), summing to 2.8 min.", "BoltzTraP2, band interpolation and Boltzmann transport (50 atoms, 4 bands, 189 irreducible k-points): 2 s on 4 vCPUs (AMD EPYC).", "Together these used 44 vCPU-minutes."]}}